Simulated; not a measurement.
{"formula": "Mn4Co8GeSi3", "space_group": "R-3m", "property": "relaxed structure and formation energy", "method": {"name": "r²SCAN", "program": "dft", "known_error": "On magnetic metals in our tests, it missed measured formation enthalpies by 0.08 eV per atom and volumes by 2% on average. Its competing phases and elements may have used any of our builds. Put on one zero, their energies agreed within 0.13 meV per atom in nine of ten, but about one magnetic run in fifty ended in another state."}, "notes": ["A learned potential took the relaxation's first steps, and DFT finished it. No distortion of lower symmetry was looked for, except any that an order of spins or orbitals brings, so the crystal may be unstable against one.", "The hull is built from a list of measured and predicted phases of these elements, in the same method. Most of those were relaxed by a learned potential and then loosely by DFT, which in a few left the potential's cell as it was.", "In our tests the cohesive energies of 22 transition metals missed by 0.4 eV per atom on average, and a compound carries its elements' errors in proportion.", "The states at the Fermi level are averaged over about 0.1 eV.", "A label such as Mn1 counts that element's sites, in the structure's order.", "Our list of phases has no other structure of this formula, so none was compared.", "r²SCAN puts the magnetic metals Cr, Fe and Co too low in energy beside many of their compounds, so one that has been made can seem unstable, most of all where that element is among its competing phases. In our tests, the formation energies of CoSb, Co₂P, Zr₂Co, HfCo₂, FeGe, FeSi and Cr₃Si lay about 0.1 to 0.2 eV per atom above measured ones, but those of Pt's alloys with Cr or Fe (CrPt₃, FePt, FePt₃ and Fe₃Pt) lay about as far below.", "r²SCAN can give a metal moments that are too large, or that the real one lacks, and can choose the wrong order."], "values": {"formation_energy_eV_per_atom": -0.434, "energy_above_hull_meV_per_atom": 1, "cohesive_energy_eV_per_atom": 4.72, "band_gap_eV": 0.0, "states_at_fermi_level_per_eV_per_atom": 0.27, "unenhanced_sommerfeld_coefficient_mJ_per_K2_per_mol_of_atoms": 0.63, "density_g_per_cm3": 7.98, "volume_Å3_per_atom": 11.03, "magnetic_order": "ferromagnetic", "kind_of_order_is_decided_in_this_method": true, "net_moment_μB_per_formula_unit": 20.0, "dimensions_of_bonding": 3, "is_polar": false, "nearest_neighbours_Å": {"Mn–Co": 2.4, "Co–Si": 2.41, "Co–Ge": 2.44}, "neighbours": {"Mn1": "8 Co at 2.40 to 2.43 Å and 6 Si at 2.80 Å", "Mn2": "8 Co at 2.42 to 2.49 Å, 3 Si at 2.80 Å and 3 Ge at 2.82 Å", "Co1": "4 Mn (1 at 2.40 and 3 at 2.44 Å), 3 Si at 2.42 Å, 1 Ge at 2.48 Å and 6 Co (3 at 2.79 and 3 at 2.81 Å)", "Co2 and Co4": "4 Mn at 2.41 to 2.43 Å, 4 Si at 2.41 to 2.43 Å and 6 Co at 2.79 to 2.80 Å", "Co3": "1 Si at 2.41 Å, 4 Mn (3 at 2.43 and 1 at 2.49 Å), 3 Ge at 2.44 Å and 6 Co (3 at 2.81 and 3 at 2.85 Å)", "Ge": "8 Co (6 at 2.44 and 2 at 2.48 Å) and 6 Mn at 2.82 Å", "Si1 and Si2": "8 Co at 2.41 to 2.43 Å and 6 Mn at 2.80 Å"}, "shortest_distances_of_other_pairs_Å": {"Mn–Mn": 3.94, "Si–Si": 3.95, "Ge–Ge": 3.97, "Ge–Si": 3.98}, "lowest_mixture_of_other_formulas": [{"formula": "Co2MnSi", "space_group": "Fm-3m", "share_of_atoms": 0.75, "formation_energy_eV_per_atom": -0.49, "structure_is_from": "the Materials Project"}, {"formula": "Co2MnGe", "space_group": "Fm-3m", "share_of_atoms": 0.25, "formation_energy_eV_per_atom": -0.272, "structure_is_from": "the Materials Project"}], "energy_above_that_mixture_meV_per_atom": 1}, "structure": {"cell": {"a": 3.966, "c": 38.876}, "sites": [["Mn", "6c", 0, 0, 0.1254], ["Mn", "6c", 0, 0, 0.3757], ["Co", "6c", 0, 0, 0.0638], ["Co", "6c", 0, 0, 0.1874], ["Co", "6c", 0, 0, 0.3116], ["Co", "6c", 0, 0, 0.438], ["Ge", "3a", 0, 0, 0], ["Si", "3b", 0, 0, 0.5], ["Si", "6c", 0, 0, 0.2495]], "relaxed_in": "r²SCAN", "before_relaxation": {"source": "a guess, made by putting other elements into another crystal's structure, and relaxing or resizing it with learned potentials", "space_group": "R-3m", "cell": {"a": 3.964, "c": 38.866}, "sites": [["Mn", "6c", 0, 0, 0.1254], ["Mn", "6c", 0, 0, 0.3757], ["Co", "6c", 0, 0, 0.0637], ["Co", "6c", 0, 0, 0.1874], ["Co", "6c", 0, 0, 0.3115], ["Co", "6c", 0, 0, 0.438], ["Ge", "3a", 0, 0, 0], ["Si", "3b", 0, 0, 0.5], ["Si", "6c", 0, 0, 0.2495]]}}, "notes_on_the_results": {"notes": ["The formation energy is relative to antiferromagnetic δ-Mn (lower in r²SCAN than its usual form), ferromagnetic fcc Co (lower in r²SCAN than its usual form), diamond Ge and diamond Si.", "The relaxed crystal is itself among the listed phases, one built by analogy with a form of Mn₄Fe₈GeSi₃."]}, "run_times": {"relaxation_and_ground_state": ["The learned potential PET-OMat, first guess at the structure, which DFT may not use (16 atoms): 10 s on 4 vCPUs (AMD EPYC).", "r²SCAN single point (16 atoms, 64 k-points, spin-polarised): 16 s on 4 vCPUs (AMD EPYC).", "r²SCAN single point, 56 runs (spin-polarised): from 7 s (16 atoms, 300 k-points, light settings) to 76 s (32 atoms, 512 k-points) on 16 vCPUs (AMD EPYC), summing to 19 min.", "r²SCAN relaxation, 5 runs (spin-polarised): from 17 s (16 atoms, 256 k-points, 6 steps) to 38 s (32 atoms, 120 k-points, 6 steps) on 16 vCPUs (AMD EPYC), summing to 2.0 min.", "r²SCAN single point with band energies, 2 runs (16 atoms, 1,352 k-points, spin-polarised): 36 s (bands at 9 k-points) and 50 s (bands at 140 k-points) on 16 vCPUs (AMD EPYC).", "Together these used 6.1 vCPU-hours."]}}